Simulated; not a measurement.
{"formula": "Rb2Pt3Te4", "space_group": "Fmmm", "property": "orbital make-up of the electronic states", "method": {"name": "r²SCAN+rVV10, with Löwdin's projections of the states", "program": "our DFT code", "known_error": "In our tests on 61 crystals, our DFT code and VASP agreed within 0.05 eV on a centre and 1 point on a share nine times in ten, but another choice of orbitals often changes a share by 10 to 60% of itself, and typically moves a centre by 0.1 eV, or by 0.3 for an early metal's d and 0.7 for a metal's p."}, "notes": ["Our DFT code projects the states on free atoms' orbitals, made orthogonal by Löwdin's method, and our own script averages over energy, so counts and shares are approximate.", "A shell's centre is the mean energy of the middle 80% of its filled states, over all its element's atoms, and its marks are the means around their 10% and 90% points. Its count includes its share of the bonds, so a formally empty shell has one too.", "Energies are from the valence-band top, and states are counted down to −12 eV, or −17 for Rb 4p, Te 5s and Te 5p. A shell may have gaps between its marks, so its centre is a mean and needn't be a level. Weight in a distant band can pull a mark far out, and the centre too.", "The shares of the highest filled and the lowest empty state are means over any states that are degenerate with them. Those within 0.3 eV can differ, since a flatter band nearby can outweigh that state.", "The rest of the states lies in shells that aren't named, such as most elements' outer s, or in no orbital, as between the atoms. Most metals' empty p shells aren't projected on, so their neighbours' counts and shares take in part of that weight.", "These states are calculated without spin–orbit coupling, which would split Pt 5d, Rb 4p and Te 5p.", "The remaining notes are on the crystal's structure and ground state.", "Without spin–orbit coupling, a narrow gap in r²SCAN+rVV10 of a compound of Sb, Te, Hg or Tl can be too wide as well as too narrow."], "values": {"filled_shells": {"Rb 4p": {"electrons_per_atom": 6.0, "centre_eV": -12.06, "lower_mark_eV": -12.4, "upper_mark_eV": -11.8}, "Pt 5d": {"electrons_per_atom": 9.1, "centre_eV": -2.88, "lower_mark_eV": -5.0, "upper_mark_eV": -1.2}, "Te 5s": {"electrons_per_atom": 1.8, "centre_eV": -11.66, "lower_mark_eV": -12.8, "upper_mark_eV": -7.5}, "Te 5p": {"electrons_per_atom": 4.4, "centre_eV": -3.25, "lower_mark_eV": -5.6, "upper_mark_eV": -0.8}}, "shares_within_0.3_eV_of_the_valence_band_top_percent": {"Te 5p": 67, "Pt 5d": 30, "the rest": 2}, "shares_within_0.3_eV_of_the_conduction_band_bottom_percent": {"Te 5p": 49, "Pt 5d": 31, "Te 5s": 6, "the rest": 14}, "shares_of_the_highest_filled_state_percent": {"Te 5p": 61, "Pt 5d": 38, "the rest": 2}, "shares_of_the_lowest_empty_state_percent": {"Te 5p": 41, "Pt 5d": 32, "Te 5s": 9, "the rest": 18}}, "structure": {"cell": {"a": 6.736, "b": 12.269, "c": 13.482}, "sites": [["Rb", "8i", 0, 0, 0.3667], ["Pt", "4a", 0, 0, 0], ["Pt", "8e", 0.25, 0.25, 0], ["Te", "16m", 0, 0.1626, 0.1267]], "relaxed_in": "r²SCAN+rVV10", "starting_structure": "a calculated one from the Alexandria database"}, "ground_state": {"method": "r²SCAN+rVV10", "program": "our DFT code", "energy_above_hull_meV_per_atom": 32, "magnetic_order": "none"}, "notes_on_the_results": {"notes": ["The highest energy at which Rb 4p holds most of the states is −11.83 eV, with no empty range between that and the next filled states."]}, "run_times": {"this_property": ["Our DFT code, r²SCAN+rVV10 single point with density of states (9 atoms, 6×6×6 k-mesh, 10×10×10 k-mesh for the density of states): 42 s on 16 vCPUs (Intel Xeon)."]}}